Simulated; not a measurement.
{"formula": "Cr3Te2S2", "space_group": "C2/m", "property": "magnetic ground state among collinear orders", "method": {"name": "r²SCAN", "program": "dft", "known_error": "On metals of V to Ni other than oxides and halides in our tests, it told rightly whether a magnet has a net moment or is an antiferromagnet in 82 of 96, made strong magnets' net moments 14% too large on average, and gave moments to 13 of 22 that have no magnetic order. Its competing phases and elements may have used any of our builds. Put on one zero, their energies agreed within 0.13 meV per atom in nine of ten, but about one magnetic run in fifty ended in another state."}, "notes": ["The moments are spins alone, and a site's is that within a sphere whose radius is about 0.4 of its atom's shortest bond.", "A label such as Cr1 counts that element's sites, in the structure's order.", "The values with spin–orbit coupling rest on a further run, with no atom moved and the spins started along c. All the others leave it out.", "The polarisation is averaged over about 0.1 eV.", "Without a U, r²SCAN can turn an insulating sulfide or selenide with moments into a metal, as r²SCAN did GaV₄S₈ in our tests, though most such metals had no gap in HSE06 either.", "r²SCAN can give a metal moments that are too large, or that the real one lacks, and can choose the wrong order.", "r²SCAN's large moments on Cr made several metals' volumes over 5% too large in our tests."], "caution": "Some of these results are doubtful; see the notes after them.", "structure": {"cell": {"a": 13.223, "b": 3.803, "c": 6.497, "beta": 112.6}, "sites": [["Cr", "2a", 0, 0, 0], ["Cr", "4i", 0.2627, 0, 0.2233], ["Te", "4i", 0.3734, 0, 0.6893], ["S", "4i", 0.1394, 0, 0.8411]], "relaxed_in": "r²SCAN", "starting_structure": "a calculated one from the Alexandria database"}, "values": {"magnetic_order": "ferromagnetic", "kind_of_order_is_decided_in_this_method": true, "net_moment_μB_per_formula_unit": 10.0, "magnetisation_T": 0.77, "site_moments_μB": {"Cr1": 3.27, "Cr2": 3.04, "Te": -0.17, "S": -0.11}, "spin_polarisation_at_fermi_level_percent": 100, "whole_band_gap_of_the_insulating_spin_eV": 1.16, "with_spin_orbit": {"sizes_of_spin_moments_μB": {"Cr": {"from": 3.04, "to": 3.27}, "Te": 0.17}, "net_spin_moment_μB_per_formula_unit": 10.01}, "without_it_on_the_same_k_points": {"sizes_of_spin_moments_μB": {"Cr": {"from": 3.04, "to": 3.27}, "Te": 0.17}, "net_spin_moment_μB_per_formula_unit": 10.0}, "list_of_orders": [{"order": "parallel spins", "energy_meV_per_magnetic_atom": 0}, {"order": "spins opposed in none of the Cr1–Cr2 pairs at 3.21 Å, all of the Cr2–Cr2 pairs at 3.38 Å, none at 4.19 Å, none of the Cr1–Cr2 pairs at 5.17 Å and all of the Cr2–Cr2 pairs at 5.91 Å", "energy_meV_per_magnetic_atom": 28}, {"order": "spins opposed in none of the Cr1–Cr2 pairs at 3.21 Å, none of the Cr2–Cr2 pairs at 3.38 Å, all at 4.19 Å, all of the Cr1–Cr2 pairs at 5.17 Å and all of the Cr2–Cr2 pairs at 5.91 Å", "energy_meV_per_magnetic_atom": 31}, {"order": "spins opposed in all of the Cr1–Cr2 pairs at 3.21 Å, half of the Cr2–Cr2 pairs at 3.38 Å, half at 4.19 Å, half of the Cr1–Cr2 pairs at 5.17 Å and all of the Cr2–Cr2 pairs at 5.91 Å", "energy_meV_per_magnetic_atom": 61}]}, "ground_state": {"method": "r²SCAN", "program": "dft", "energy_above_hull_meV_per_atom": 14}, "notes_on_the_results": {"notes": ["By their coarse meshes of k-points, the list's energies can be several meV off.", "This is the lowest state found from 14 collinear starts. The list's distances and energies, per Cr, are from rougher runs with fewer k-points, on the structure relaxed from parallel spins. With the two compared states relaxed and with the full k-points, the best other state lies 14.0 meV per Cr higher. The list leaves out further states, from +37 up.", "The best other state, which lay at +28 meV per Cr in the rougher runs, has relaxed into a structure that differs from the ground state's by a strain of up to 2.0% and shifts of up to 0.05 Å. A start with parallel spins that is relaxed from there reaches no clearly lower form.", "It is a half-metal, with its gap in the minority spin."]}}